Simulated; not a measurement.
{"material": "amorphous Zn₆₃Sn₂₆In₁₁ oxide", "nominal_atomic_percent": {"In": 4.75, "O": 56.8, "Sn": 11.23, "Zn": 27.21}, "how_its_cells_were_made": "The learned potential PET-MAD-S 1.6 cooled 6 melts of about 100 atoms (starting temperature 3200 to 4000 K) at 71 to 88 K/ps, with its pressure corrected to DFT's, to 45% of their starting temperature, and then to 300 K in a few ps. VASP, in r²SCAN+rVV10 without spin, then relaxed each glass's atoms and volume at 0 K. Springs kept the hot anions from pairing. So fast a quench leaves more disorder than a real glass has, and the composition may really crystallise or unmix.", "cell": "Number 4 of 6. One cell's values scatter about the glass's.", "atoms_in_the_cell": {"In": 4, "O": 55, "Sn": 11, "Zn": 27}, "structure": {"method": "A learned potential's quench, last relaxed in r²SCAN+rVV10 by our DFT code.", "cubic_cell_side_angstrom": 10.577, "positions_angstrom": {"In": [[3.24, 10.4, 1.38], [2.61, 7.5, 10.48], [5.56, 8.24, 2.16], [6.06, 0.74, 4.17]], "O": [[0.76, 4.94, 8.03], [7.53, 1.93, 8.64], [5.69, 1.97, 6.31], [3.64, 4.66, 4.09], [8.54, 4.3, 8.37], [4.74, 10.19, 2.95], [1.83, 3.88, 2.13], [3.64, 5.8, 9.68], [7.0, 9.32, 0.98], [10.17, 4.15, 10.53], [6.06, 9.91, 5.66], [1.44, 7.06, 5.01], [4.65, 3.95, 1.09], [9.09, 5.48, 5.46], [3.04, 1.77, 4.67], [10.01, 5.69, 2.85], [4.19, 8.7, 0.52], [3.12, 6.12, 6.78], [5.63, 6.31, 1.27], [6.16, 4.61, 5.93], [3.15, 3.55, 6.64], [8.64, 2.84, 5.8], [1.03, 9.25, 7.35], [7.48, 4.55, 3.19], [7.92, 0.08, 3.72], [2.56, 3.18, 9.53], [2.09, 9.42, 3.02], [8.79, 6.63, 0.22], [7.35, 7.39, 3.07], [5.39, 3.79, 8.63], [4.43, 1.17, 0.19], [3.4, 0.89, 7.81], [9.16, 7.07, 7.9], [0.51, 0.9, 4.63], [9.84, 10.1, 1.92], [3.24, 8.33, 8.55], [2.38, 6.52, 1.83], [3.54, 9.17, 5.8], [5.56, 2.58, 3.57], [0.81, 6.51, 10.32], [0.46, 2.13, 7.33], [1.63, 9.74, 10.39], [9.04, 9.47, 9.46], [7.25, 4.33, 0.35], [10.04, 1.59, 10.1], [6.31, 6.89, 9.17], [1.98, 1.4, 1.79], [6.88, 7.45, 5.87], [9.57, 8.64, 4.37], [4.46, 7.31, 3.69], [5.99, 10.09, 8.81], [8.81, 10.25, 6.76], [7.5, 1.75, 1.0], [0.69, 3.84, 4.83], [9.9, 2.66, 2.78]], "Sn": [[5.52, 5.16, 10.2], [8.45, 2.93, 10.16], [9.81, 5.77, 9.25], [4.63, 3.37, 5.18], [1.32, 2.37, 3.46], [9.24, 4.05, 4.05], [2.82, 4.74, 8.22], [7.04, 3.29, 7.18], [2.33, 7.91, 6.7], [10.35, 10.31, 0.07], [0.73, 5.33, 1.42]], "Zn": [[6.34, 3.3, 1.96], [5.06, 0.13, 7.1], [2.56, 7.61, 3.46], [7.28, 6.73, 7.52], [7.74, 8.09, 10.25], [5.18, 8.17, 5.25], [0.32, 9.81, 3.7], [5.08, 8.45, 9.24], [9.79, 1.17, 6.06], [7.8, 5.93, 1.75], [9.81, 8.83, 7.64], [2.17, 1.81, 6.5], [2.16, 5.17, 5.19], [10.1, 6.86, 4.58], [4.3, 2.14, 9.07], [7.76, 0.04, 8.3], [0.75, 2.71, 9.17], [10.22, 3.94, 6.72], [7.93, 9.18, 5.36], [4.15, 5.45, 2.41], [8.36, 8.96, 2.67], [6.19, 0.36, 0.23], [8.75, 1.19, 2.43], [2.36, 10.12, 8.6], [3.1, 2.84, 0.93], [7.1, 5.96, 4.62], [3.21, 10.4, 4.32]]}}, "density": {"method": "The volume that VASP's r²SCAN+rVV10 gave after the learned potential's quench.", "known_error": "It was 4% from the measured density (root mean square) in 45 oxide glasses and dense films.", "g_per_cm3": 6.19}, "thermal_conductivity": {"method": "Calculated by the harmonic theory of Allen and Feldman, in r²SCAN+rVV10 without spin, by our plane-wave PAW DFT code. That relaxed the cell's atoms again at its volume, to 0.003 eV/Å, and found its force constants by perturbation theory, at 500 eV and Γ. They were interpolated to 4×4×4 wavevectors, with the long-ranged forces of the Born charges. A mode's diffusivity sums its couplings to the others by the heat flux, and we gave that sum's delta function a Gaussian's standard deviation of 0.98 meV, which is four spacings of the lower half of the modes. The modes have Bose–Einstein statistics, and the structure is frozen at every temperature. Anharmonicity, the long free paths of sound waves, any electrons' heat and a film's interfaces are left out.", "known_error": "It usually reads low, and it failed its check on films. For about 55 bulk oxide glasses at room temperature, it gave a median 0.8 of the measured value, and 0.65 to 1.1 for eight in ten. About a quarter of those were measured as diffusivities, which we multiplied by our own heat capacities. For 19 oxide and nitride films the median was 0.8 too, but that range was 0.5 to 1.6, and it predicted the changes between one laboratory's films no better than assuming none. In–Zn and In–Ga–Zn oxides read 0.45 to 0.75, and no oxide of Hf or Zr could be checked. Other temperatures are nearly unchecked, and the cold values can be much lower still, as Si₃N₄'s was at 100 K.", "at_300_k_w_per_m_k": 0.82, "along_x_y_and_z_at_300_k_w_per_m_k": [0.836, 0.802, 0.822], "by_temperature_w_per_m_k": {"100 K": 0.482, "150 K": 0.623, "200 K": 0.716, "250 K": 0.778, "300 K": 0.82, "400 K": 0.87, "500 K": 0.897, "600 K": 0.913}}, "dielectric_response": {"method": "Perturbation theory in r²SCAN+rVV10 by our DFT code, on a shifted 2×2×2 mesh, with the ions' part from the harmonic modes at Γ. One soft mode can dominate that part in a cell.", "known_error": "These weren't themselves checked against measurements. In 356 oxide cells both constants were a median 2% above those of a method in VASP, whose static constant erred by about 25% against measured oxides. That one was 1.6 to 1.8 times too high for five of nine films with much La or Zr, and only 0.4 to 0.6 of the four highest measured constants, those of Nb₂O₅, SrTa₂O₆, LaLuO₃ and a bismuth borate.", "electronic_dielectric_constant": 4.36, "static_dielectric_constant": 15.3, "mean_born_charges_e": {"In": 3.22, "O": -2.09, "Sn": 3.95, "Zn": 2.16}}, "run_times": ["r²SCAN+rVV10 relaxation, perturbation theory with a field and Allen–Feldman sums in our DFT code (97 atoms): 656 s on 16 vCPUs (AMD EPYC)."]}